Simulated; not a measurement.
{"formula": "Cu3MnS4", "space_group": "P-43m", "property": "magnetic ground state among collinear orders", "method": {"name": "r²SCAN", "program": "dft", "known_error": "On insulators without a U in our tests, it told rightly whether a magnet has a net moment or is an antiferromagnet in 124 of 135, missed measured ordered moments by 0.4 μB on average, and gave an order to 9 of 22 that really have none. Its competing phases and elements may have used any of our builds. Put on one zero, their energies agreed within 0.13 meV per atom in nine of ten, but about one magnetic run in fifty ended in another state."}, "notes": ["The moments are spins alone, and a site's is that within a sphere whose radius is about 0.4 of its atom's shortest bond."], "caution": "Some of these results are doubtful; see the notes after them.", "values": {"magnetic_order": "antiferromagnetic", "kind_of_order_is_decided_in_this_method": true, "net_moment_μB_per_formula_unit": 0.0, "site_moments_μB": {"Cu": [0.06, -0.06, 0.0], "Mn": [2.29, -2.29], "S": [0.05, -0.05]}, "list_of_orders": [{"order": "the ground state's order (spins opposed in 1/3 of the Mn–Mn pairs at 5.40 Å)", "energy_meV_per_magnetic_atom": -3.6}, {"order": "parallel spins", "energy_meV_per_magnetic_atom": 0}, {"order": "spins opposed in 2/3 of the Mn–Mn pairs at 5.40 Å", "energy_meV_per_magnetic_atom": 1.0}, {"order": "spins opposed in 5/6 of the Mn–Mn pairs at 5.40 Å", "energy_meV_per_magnetic_atom": 6.4}, {"order": "spins opposed in all of the Mn–Mn pairs at 5.40 Å", "energy_meV_per_magnetic_atom": 11.9}]}, "structure": {"cell": {"a": 5.402}, "sites": [["Cu", "3c", 0, 0.5, 0.5], ["Mn", "1b", 0.5, 0.5, 0.5], ["S", "4e", 0.2673, 0.2673, 0.2673]], "relaxed_in": "r²SCAN", "starting_structure": "a calculated one, made by putting other elements into a structure from the Materials Project or the Crystallography Open Database and relaxing it with the learned potential PET-OMat"}, "ground_state": {"method": "r²SCAN", "program": "dft", "energy_above_hull_meV_per_atom": 38}, "notes_on_the_results": {"notes": ["By their coarse meshes of k-points, the list's energies can be several meV off.", "Another structure of this formula, one built by analogy in space group I-42m, lies 23 meV per atom below the crystal.", "Spins are opposed in 1/3 of the Mn–Mn pairs at 5.40 Å and in 2/3 at 7.64 Å. The spins form alternating (100) layers, 5.4 Å apart.", "This is the lowest state found from nine collinear starts. The list's distances and energies, per Mn, are from rougher runs with fewer k-points, on the structure relaxed from parallel spins. With the full k-points, and relaxed only where that promised a gain, this state lies 3.6 meV per Mn below parallel spins. Relaxing this order promised next to no gain, so its structure is the one to which the parallel start relaxed. The list leaves out the state without moments, which lies at +985. In the list, the state at 0 is a metal.", "Without a U, the gap in r²SCAN of a compound with moments on an open d shell can be several times too narrow."]}}